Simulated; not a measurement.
{"formula": "ZrSiSe", "space_group": "P4/nmm", "property": "plasma frequency and Fermi velocity", "method": {"name": "r²SCAN", "program": "The DFT code and BoltzTraP2 26.3.1", "known_error": "In our tests on 28 metals, its plasma frequencies missed the measured ones by 13% in the median and were mostly too high, most of all in the magnets Fe and FeSn, at 1.7 and 2.6 times the measured."}, "caution": "Some of these results are doubtful; see the notes after them.", "values": {"plasma_frequency_eV": null, "rms_fermi_velocity_1e5_m_per_s": null, "resistivity_times_mean_free_path_1e-16_ohm_m2": null}, "structure": {"origin_choice": 2, "cell": {"a": 3.595, "c": 8.783}, "sites": [["Zr", "2c", 0.25, 0.25, 0.2459], ["Si", "2a", 0.75, 0.25, 0], ["Se", "2c", 0.25, 0.25, 0.6328]], "relaxed_in": "r²SCAN", "starting_structure": "a measured one from the Crystallography Open Database"}, "ground_state": {"method": "r²SCAN", "program": "dft", "energy_above_hull_meV_per_atom": 0, "magnetic_order": "none"}, "notes_on_the_results": {"notes": ["BoltzTraP2 interpolated the bands from 2842 irreducible k-points. The sums over the Fermi surface are at 300 K, without spin–orbit coupling. The plasma frequency is Drude's, unscreened. All electrons are taken to have one mean free path λ, which isn't calculated. Correlations that make electrons heavier are left out. The figures below failed a check, so they are only a guide, and aren't given as values.", "The plasma frequency is 2.36 eV in the ab plane and 1.18 along c, with a root mean square of 2.04. The root-mean-square velocity is 5.91 × 10⁵ m/s.", "The resistivity times λ is 58.0 × 10⁻¹⁶ Ω m² in the ab plane and 183 along c, with a harmonic mean of 75.1.", "These figures aren't settled: between the two densest k-meshes that were used, the lowest, the middle and the highest plasma frequency differ by 0.10, 0.44 and 0.44 eV, and their root mean square by 18%.", "These figures fail our check of the slopes at some points, where the interpolated ones are about 9% too shallow."]}, "run_times": {"this_property": ["r²SCAN single point with band energies, 2 runs (6 atoms, 384 k-points): 5 s (bands at 75 k-points) and 14 s (bands at 168 k-points) on 4 vCPUs.", "r²SCAN single point with band energies, 8 runs (6 atoms, 384 k-points): from 3 s to 18 s (both of those: bands at 320 k-points) on 16 vCPUs, summing to 75 s.", "BoltzTraP2, band interpolation and Boltzmann transport, 5 runs (6 atoms): from 3 s (3 bands, 75 irreducible k-points) to 51 s (4 bands, 2,842 irreducible k-points) on 4 vCPUs (Intel Xeon), summing to 72 s.", "Together these used 26 vCPU-minutes."]}}